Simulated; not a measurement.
{"formula": "Fe3Ge2O8", "space_group": "P2_1/c", "property": "electric field gradients and quadrupole couplings", "method": {"name": "r²SCAN+U (U = 2.5 eV on Fe)", "program": "dft", "known_error": "In our tests on 74 crystals, none a known magnet or with a U, 83 quadrupole couplings lay typically 10% from the measured ones, but small ones can be far off, and in four salts with nearly degenerate d orbitals Fe's Mössbauer splittings were mostly 1.6 to 3 times too large."}, "notes": ["The gradients are for atoms at rest. Vzz is the tensor's principal value of largest size. A coupling is the size of eQVzz/h, for the isotope's tabulated quadrupole moment Q (Stone, IAEA, INDC(NDS)-0833, 2021). A site's number counts its element's sites in the structure's order.", "The gradients are those of the magnetic state, whose order, uneven filling of the orbitals or slight distortion can give a site a gradient or an asymmetry that the structure's symmetry forbids. Where it makes a site's atoms differ, the largest is given. An NQR line leaves out the hyperfine field of that order, which would split it.", "The remaining notes are on the crystal's structure and ground state.", "In our tests on oxides, the gap in r²SCAN with a U missed measured ones by 0.5 eV on average, and was about as often too wide as too narrow.", "r²SCAN+U can choose the wrong magnetic order, or give one to a crystal that really has none."], "caution": "Some of these results are doubtful; see the notes after them.", "values": {"sites": {"Fe1": {"Vzz_1e21_V_per_m2": -3.48, "asymmetry": 0.82}, "Fe2": {"Vzz_1e21_V_per_m2": -2.0, "asymmetry": 0.98}, "Fe3": {"Vzz_1e21_V_per_m2": 16.8, "asymmetry": 0.57}, "Ge1": {"Vzz_1e21_V_per_m2": 7.7, "asymmetry": 0.78, "isotope": "73Ge", "quadrupole_coupling_size_MHz": 36.5, "highest_NQR_line_MHz": 5.77}, "Ge2": {"Vzz_1e21_V_per_m2": 6.82, "asymmetry": 0.23, "isotope": "73Ge", "quadrupole_coupling_size_MHz": 32.3, "highest_NQR_line_MHz": 5.37}, "O1": {"Vzz_1e21_V_per_m2": 9.78, "asymmetry": 0.7, "Vzz_axis": "towards a neighbouring Ge", "isotope": "17O", "quadrupole_coupling_size_MHz": 6.05, "highest_NQR_line_MHz": 1.68}, "O2": {"Vzz_1e21_V_per_m2": 3.73, "asymmetry": 0.59, "Vzz_axis": "towards a neighbouring Fe", "isotope": "17O", "quadrupole_coupling_size_MHz": 2.31, "highest_NQR_line_MHz": 0.654}, "O3": {"Vzz_1e21_V_per_m2": 9.41, "asymmetry": 0.1, "Vzz_axis": "towards a neighbouring Ge", "isotope": "17O", "quadrupole_coupling_size_MHz": 5.83, "highest_NQR_line_MHz": 1.74}, "O4": {"Vzz_1e21_V_per_m2": 9.2, "asymmetry": 0.63, "Vzz_axis": "towards a neighbouring Ge", "isotope": "17O", "quadrupole_coupling_size_MHz": 5.7, "highest_NQR_line_MHz": 1.6}, "O5": {"Vzz_1e21_V_per_m2": 10.9, "asymmetry": 0.45, "Vzz_axis": "towards a neighbouring Ge", "isotope": "17O", "quadrupole_coupling_size_MHz": 6.73, "highest_NQR_line_MHz": 1.95}, "O6": {"Vzz_1e21_V_per_m2": 8.87, "asymmetry": 0.75, "Vzz_axis": "towards a neighbouring Ge", "isotope": "17O", "quadrupole_coupling_size_MHz": 5.49, "highest_NQR_line_MHz": 1.51}, "O7": {"Vzz_1e21_V_per_m2": -10.7, "asymmetry": 0.73, "Vzz_axis": "at 89° to its shortest bond (to Ge)", "isotope": "17O", "quadrupole_coupling_size_MHz": 6.6, "highest_NQR_line_MHz": 1.83}, "O8": {"Vzz_1e21_V_per_m2": 10.5, "asymmetry": 0.54, "Vzz_axis": "towards a neighbouring Ge", "isotope": "17O", "quadrupole_coupling_size_MHz": 6.53, "highest_NQR_line_MHz": 1.86}}}, "structure": {"cell": {"a": 8.548, "b": 8.336, "c": 9.215, "beta": 117.65}, "sites": [["Fe", "4e", 0.07, 0.143, 0.1052], ["Fe", "4e", 0.1959, 0.6161, 0.8721], ["Fe", "4e", 0.3447, 0.6151, 0.6405], ["Ge", "4e", 0.2176, 0.5204, 0.2323], ["Ge", "4e", 0.3698, 0.2496, 0.4865], ["O", "4e", 0.0492, 0.1214, 0.6331], ["O", "4e", 0.0871, 0.5985, 0.6275], ["O", "4e", 0.1701, 0.6385, 0.3671], ["O", "4e", 0.2027, 0.1195, 0.3589], ["O", "4e", 0.2915, 0.6291, 0.1153], ["O", "4e", 0.297, 0.1315, 0.0993], ["O", "4e", 0.405, 0.1066, 0.8585], ["O", "4e", 0.4345, 0.6532, 0.8869]], "relaxed_in": "r²SCAN+U (U = 2.5 eV on Fe)", "starting_structure": "a measured one from the Crystallography Open Database"}, "ground_state": {"method": "r²SCAN+U", "program": "dft", "energy_above_hull_meV_per_atom": 14, "magnetic_order": "ferrimagnetic"}, "notes_on_the_results": {"notes": ["By Löwdin's projections, O5's p orbital along the axis of Vzz holds 1.55 electrons, and the two across it 1.80 each on average; O7's p orbital along the axis of Vzz holds 1.86 electrons, and the two across it 1.62 each on average; O8's p orbital along the axis of Vzz holds 1.56 electrons, and the two across it 1.80 each on average. These counts move charge from anions to cations, so they compare only between sites with like neighbours, and to about 0.03 electron. In our tests such counts followed large changes of a gradient, but not always those of about 10%.", "Where the asymmetry is near 1, Vzz's sign and axis say little.", "The remaining notes are on the crystal's structure and ground state.", "The electrons with a U may settle in several states, and this is the lowest that a search found in this cell."]}, "run_times": {"this_property": ["r²SCAN+U single point with electric field gradients (52 atoms, 72 k-points, spin-polarised): 2.1 min on 16 vCPUs (AMD EPYC).", "r²SCAN+U single point (52 atoms, 72 k-points, spin-polarised): 3.0 min on 16 vCPUs (AMD EPYC).", "Together these used 81 vCPU-minutes."]}}